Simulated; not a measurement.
{"formula": "FeSO4·H2O", "space_group": "C2/c", "property": "refractive index and optical absorption", "method": {"name": "r²SCAN+U by independent particles, moved to HSE06's gap, without excitons, local fields, phonons or spin–orbit coupling", "program": "dft", "known_error": "We have no test on magnets, and in our tests on 54 other crystals with direct gaps over 1.2 eV, it missed the refractive index measured below the gap by 3% on average."}, "notes": ["In a magnet one shift for all transitions is crude, and those within an ion's own shell, which colour many such crystals, are missing.", "The onsets share the error of HSE06's gap. In our tests on 44 magnetic insulators of 3d metals, HSE06 missed the measured gap, mostly an edge of absorption, by 0.7 eV on average, and was usually too wide.", "The remaining notes are on the crystal's structure and ground state.", "In our tests on oxides, the gap in r²SCAN with a U missed measured ones by 0.5 eV on average, and was about as often too wide as too narrow.", "r²SCAN+U can choose the wrong magnetic order, or give one to a crystal that really has none."], "caution": "Some of these results are doubtful; see the notes after them.", "values": {"refractive_index_at_long_wavelengths": 1.65, "electronic_permittivity": 2.72, "refractive_index_at_589_nm": 1.66, "refractive_index_at_589_nm_by_polarisation": {"at 53° from c": 1.63, "along b": 1.66, "at 26° from a": 1.7}, "birefringence_at_long_wavelengths": 0.062, "birefringence_at_589_nm": 0.065, "abbe_number": 60, "onset_of_direct_absorption_at_1_per_μm_eV": 4.89, "onset_above_band_gap_eV": 0.55, "onset_of_direct_absorption_at_10_per_μm_eV": 6.27, "direct_absorption_at_589_nm_per_μm": 0, "efficiency_of_an_ideal_solar_cell_0.5_μm_thick_by_direct_absorption_percent": 0.0}, "measured": ["Measured: refractive index 1.623 (szomolnokite, at 589 nm)."], "structure": {"cell": {"a": 6.983, "b": 7.675, "c": 7.635, "beta": 116.04}, "sites": [["Fe", "4c", 0.25, 0.25, 0], ["H", "8f", 0.0859, 0.033, 0.7073], ["S", "4e", 0, 0.4097, 0.25], ["O", "4e", 0, 0.8923, 0.25], ["O", "8f", 0.0158, 0.3014, 0.0986], ["O", "8f", 0.1925, 0.4759, 0.8383]], "relaxed_in": "r²SCAN+U (U = 2.5 eV on Fe)", "starting_structure": "a measured one from the Crystallography Open Database"}, "ground_state": {"method": "r²SCAN+U", "program": "dft", "energy_above_hull_meV_per_atom": 0, "magnetic_order": "antiferromagnetic"}, "notes_on_the_results": {"notes": ["Every transition is moved up by 0.67 eV, which makes the least direct gap 4.34 eV, as in HSE06. That is also its band gap.", "The transition across r²SCAN+U's least direct gap is forbidden or nearly so: its Kane energy 2|p|²/m is under 0.01 eV. No transition at that point up to 3.0 eV higher has a mean Kane energy of 1 eV.", "Direct absorption that is under 1 per μm, but can still matter in a thick piece, begins at the least direct gap of 4.34 eV.", "Some polarisation reaches 1 per μm at 4.88 eV, but from 5.01 to 5.42 eV none does, and only at 5.55 eV do they all. The first polarisation lies along b and the last at 37° from c, 90° apart. In between, the strongest absorption falls back to 0.00 per μm, at 5.10 eV.", "Up to 11 eV, the mean ε₂, smoothed, has peaks of 0.70 at 6.4 eV and 0.78 at 7.2 eV.", "A weaker band lies below the main absorption, and the onset at 1 per μm may be either's."]}, "run_times": {"this_property": ["HSE06 single point with band energies (36 atoms, 20 k-points, bands at 7 k-points, spin-polarised): 99 s on 16 vCPUs (AMD EPYC).", "r²SCAN+U single point with independent-particle optics, 2 runs (36 atoms, 120 k-points, spin-polarised): 50 s (1 k-point for the optics, 76 empty bands) and 24 min (109 empty bands) on 16 vCPUs (AMD EPYC).", "Together these used 7.0 vCPU-hours."]}}